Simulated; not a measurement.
{"material": "amorphous Ga₂O₃", "defect": "I in place of O", "method": "These results are calculated by density functional theory, in the hybrid HSE06 unless a key names another functional. The film is modelled by 6 periodic cells, with no surface, which were chosen from 8 for a low energy and a wide gap. First the learned potential PET-MAD-S 1.6 quenched them from the melt at about 50 K/ps, with springs to keep hot anions from pairing. r²SCAN then aged each by keeping whichever of over 100 local disturbances lowered it, and r²SCAN+rVV10 relaxed it to zero stress. Plain r²SCAN then relaxed its atoms once more. Each site is a random O atom of a cell. The film only relaxes about the defect, and isn't melted or annealed with it, so an impurity that was there during growth may be bonded otherwise. Our plane-wave PAW DFT code relaxed each charge at fixed volume and spin, first in r²SCAN (500 eV) from distorted starts and from the neighbouring charges' structures, and then in HSE06 (450 eV) from the best of those, at the k-point (¼, ¼, ¼), with Γ too for the band edges. Spin–orbit coupling and zero-point motion are left out. Charged cells have Kumagai and Oba's correction, and vertical levels that of Gake et al., both in our own code, with the film's dielectric constants from perturbation theory in r²SCAN, at Γ in one to three of its cells.", "known_error": "In our tests, mostly on vacancies, H and main-group guests in oxides and nitrides, a site's thermodynamic level in HSE06 moved by 0.05 eV in VASP at the same structures (root mean square), by 0.2 in a cell four times as large, and by 0.2 with 60% more starts, which moved a mean of six sites by 0.1. Most hardly moved, and a few by 1 eV or more. Those starts moved HSE06's vertical levels by 0.4 eV, and formation energies in both HSE06 and r²SCAN by 0.2, apart from two sites in Si₃N₄. Where we compared them, HSE06's gaps of such cells lay from about 1.5 eV under measured ones (SiO₂ and AlN) to about 1 over (Nb₂O₅), so whether a level near an edge is in a real film's gap isn't settled.", "check_against_measurements": "In HSE06, eleven vertical levels in amorphous oxides were 0.9 eV from measured absorption, photoemission and detrapping energies (root mean square), which misses our bar of 0.6, though an absorption also has the attraction that these leave out. The error in a change was 1.2 eV, against 2.1 for predicting none. HSE06's thermodynamic levels in two silicate glasses failed against redox potentials in melts: under 80% of pairs were in order, and changes were worse than predicting none. A melt compensates each charge and these cells don't, and the errors follow the defect's charge, by about 1 eV for each unit.", "definitions": "A level is the Fermi level at which two relaxed charges are equal in energy, whatever barrier lies between them. A vertical level keeps the atoms of its first charge, and has no attraction between electron and hole. Each method's edges are its own highest filled and lowest empty levels of the same cell with nothing added. They can be tail states, and they and the film's own traps can lie on the miscoordinated atoms that a fast quench leaves. U is the level at which a charge gains an electron less that at which it loses one. It is given only at sites where every carrier is on or beside the defect, so its mean needn't be the difference of the mean levels. A carrier counts as spread if under about half of it lies in a sphere of 15 atoms' volume. So small a cell can't hold a shallow, hydrogen-like state. A state with no unpaired electron is spin-restricted. Each method has its own state of each charge, which is the lowest that it found, except that one with a spread carrier has to be 0.7 eV lower to count, and one with a carrier trapped elsewhere 0.5 eV. Charges that weren't tried can be lower, as the film itself can trap further carriers. A bond is any contact within 0.45 Å of the covalent radii's sum that no third atom bridges at over 80°. Formation energies have the Fermi level at the method's own valence edge, and exchange atoms with solid I₂ and O₂ molecules. They leave out what the glass itself gained, where undoing the defect shows a gain. An atom's spin or share is that in its Voronoi cell.", "charges_tried": ["+1", "0", "−1"], "site": "4 of 6", "place_angstrom": [3.97, 7.07, 8.64], "bonds_of_the_O_that_was_there_in_r2scan": "Ga at 1.80, Ga at 1.86, Ga at 2.00 Å", "the_host_cells_atoms_by_number_of_bonds_in_r2scan": {"Ga": {"4": 15, "5": 23, "6": 4}, "O": {"3": 53, "4": 10}}, "structure_before_relaxing_made_from_the_r2scan_host": {"lattice_angstrom": [[10.569, -0.073, -0.268], [-0.071, 10.594, 0.08], [-0.266, 0.076, 10.57]], "positions_angstrom": {"Ga1": [5.75, 8.42, 4.75], "Ga2": [0.6, 3.63, 4.98], "Ga3": [1.84, 9.27, 3.07], "Ga4": [3.6, 7.51, 6.93], "Ga5": [6.19, 9.57, 7.2], "Ga6": [1.08, 9.78, 0.24], "Ga7": [9.38, 9.26, 2.07], "Ga8": [5.06, 2.81, 3.34], "Ga9": [3.12, 1.49, 0.92], "Ga10": [7.86, 6.61, 6.37], "Ga11": [5.91, 2.19, 6.37], "Ga12": [7.28, 0.48, 4.23], "Ga13": [10.01, 6.97, 4.43], "Ga14": [1.47, 3.83, 9.96], "Ga15": [7.93, 7.07, 0.19], "Ga16": [7.8, 3.69, 4.24], "Ga17": [5.35, 0.47, 9.79], "Ga18": [3.54, 5.74, 9.87], "Ga19": [9.54, 4.31, 1.7], "Ga20": [6.12, 4.52, 1.06], "Ga21": [9.98, 2.07, 9.99], "Ga22": [9.15, 9.82, 6.56], "Ga23": [0.94, 1.61, 7.55], "Ga24": [0.95, 8.21, 8.66], "Ga25": [3.84, 2.69, 8.31], "Ga26": [8.58, 10.05, 9.67], "Ga27": [7.16, 2.46, 9.34], "Ga28": [0.76, 6.53, 0.89], "Ga29": [4.34, 7.13, 2.34], "Ga30": [9.33, 5.62, 9.03], "Ga31": [4.71, 10.16, 2.38], "Ga32": [2.49, 4.43, 2.23], "Ga33": [7.83, 1.65, 1.48], "Ga34": [2.11, 6.01, 4.49], "Ga35": [7.45, 6.41, 3.06], "Ga36": [10.12, 1.03, 3.78], "Ga37": [4.97, 4.96, 5.73], "Ga38": [6.31, 5.44, 8.51], "Ga39": [8.95, 3.47, 7.28], "Ga40": [2.84, 1.27, 5.24], "Ga41": [1.12, 9.18, 5.79], "Ga42": [4.0, 8.6, 9.93], "O43": [0.43, -0.04, 6.88], "O44": [8.92, 7.64, 2.99], "O45": [-0.41, 0.32, 0.46], "O46": [7.54, 6.81, 8.97], "O47": [5.89, 4.25, 4.35], "O48": [6.12, 6.02, 6.78], "O49": [4.56, 4.07, 2.01], "O50": [2.29, 5.37, 0.38], "O51": [9.59, 3.0, 3.75], "O52": [5.73, 6.98, 3.63], "O53": [3.86, 1.63, 9.93], "O54": [7.19, 0.71, 10.33], "O55": [4.38, 1.34, 2.3], "O56": [2.17, 10.56, 1.52], "O57": [2.04, 2.95, 1.13], "O58": [0.43, 5.53, 5.16], "O59": [4.7, 8.76, 6.19], "O60": [2.31, 4.08, 4.12], "O61": [7.86, 4.58, 2.51], "O62": [4.3, 7.1, 0.54], "O63": [6.68, 6.37, 1.3], "O64": [6.91, 2.1, 3.29], "O65": [10.26, 9.3, 9.02], "O66": [3.53, 6.12, 5.72], "O67": [3.68, 8.76, 2.95], "O68": [2.22, 9.07, 9.74], "O69": [0.75, 8.31, 1.51], "O70": [6.37, 0.44, 5.93], "O71": [5.17, 9.58, 8.74], "O72": [8.52, 0.3, 2.54], "O73": [7.92, 9.82, 7.95], "O74": [8.43, 8.77, 0.51], "O75": [5.74, 1.76, 8.3], "O76": [0.14, 10.06, 3.44], "O77": [9.33, 5.82, 0.39], "O78": [2.75, 1.69, 7.1], "O79": [1.07, 1.89, 9.39], "O80": [8.8, 1.91, 8.52], "O81": [5.22, 4.94, 9.88], "O82": [4.89, 3.67, 7.04], "O83": [0.3, 6.75, 9.53], "O84": [6.77, 2.88, 0.52], "O85": [4.49, 2.01, 4.93], "O86": [7.25, 8.35, 5.93], "O87": [0.05, 3.09, 6.8], "O88": [1.87, 8.08, 7.09], "O89": [2.86, 4.19, 8.85], "O90": [5.04, 9.78, 0.63], "O91": [2.44, 10.11, 4.85], "O92": [8.91, 0.4, 5.08], "O93": [0.57, 5.19, 2.26], "O94": [6.11, 9.78, 3.55], "O95": [9.38, 2.64, 0.97], "O96": [9.92, 8.24, 5.85], "O97": [7.6, 4.12, 8.68], "O98": [9.11, 5.48, 7.18], "O99": [8.26, 5.86, 4.7], "O100": [1.15, 1.82, 4.69], "O101": [10.25, 3.99, 9.39], "O102": [7.62, 3.04, 6.01], "O103": [1.25, 7.81, 4.33], "O104": [2.91, 6.18, 2.83], "I105": [3.97, 7.07, 8.64]}}, "gap_in_hse06_ev": 3.67, "gap_in_r2scan_ev": 2.52, "levels": [{"charges": "+1/0", "above_valence_edge_in_hse06_ev": null, "below_conduction_edge_in_hse06_ev": null, "notes_on_hse06": ["Here there is no value, as a carrier is spread over the cell at charge 0."]}, {"charges": "0/−1", "above_valence_edge_in_hse06_ev": null, "below_conduction_edge_in_hse06_ev": null, "notes_on_hse06": ["Here there is no value, as a carrier is spread over the cell at charge 0."]}, {"charges": "+1/−1", "above_valence_edge_in_hse06_ev": 3.99, "below_conduction_edge_in_hse06_ev": -0.32, "above_valence_edge_in_r2scan_ev": 3.08, "notes_on_hse06": ["Here it lies above the conduction edge, so charge −1 is at best metastable."]}], "states_in_hse06": [{"charge": "+1", "unpaired_electrons": 0, "lowest_of_the_charges_tried_at_fermi_levels": "throughout the gap", "formation_energy_in_r2scan_ev": 4.56, "correction_included_in_hse06_ev": 0.37, "bonds_of_the_added_I": "Ga at 2.47, Ga at 2.69, Ga at 2.92, Ga at 2.95 Å", "unpaired_electrons_tried_in_either_method": [0], "starts": {"HSE06": 1, "r²SCAN": 6}, "largest_force_ev_per_angstrom": 0.046, "relaxed_positions_of_atoms_that_moved_over_0.15_angstrom": {"Ga1": [5.99, 8.44, 4.73], "Ga4": [3.11, 8.29, 5.68], "Ga5": [6.08, 9.65, 7.26], "Ga12": [7.16, 0.6, 4.35], "Ga18": [3.62, 5.52, 10.21], "Ga20": [6.26, 4.49, 1.13], "Ga22": [8.94, 9.77, 6.55], "Ga37": [4.97, 5.11, 5.7], "Ga41": [0.77, 9.44, 5.63], "Ga42": [3.96, 8.69, 10.08], "O43": [0.19, 0.05, 6.84], "O48": [6.29, 5.94, 6.71], "O59": [4.8, 8.86, 6.04], "O66": [3.65, 6.42, 5.33], "O72": [8.7, 0.34, 2.5], "O76": [0.18, 9.95, 3.69], "O81": [5.37, 4.94, 9.97], "O82": [4.77, 3.75, 6.97], "O88": [1.75, 8.45, 6.93], "O89": [2.98, 4.02, 9.1], "O91": [2.5, 10.06, 4.99], "O103": [1.45, 7.82, 4.37], "I105": [3.76, 6.85, 8.14]}}, {"charge": "0", "unpaired_electrons": 1, "carriers": "some spread over the cell", "bonds_of_the_added_I": "Ga at 2.47, Ga at 2.70, Ga at 2.93, Ga at 2.96 Å", "atoms_with_most_spin": [{"atom": "Ga10", "spin": 0.02, "from_the_added_atom_angstrom": 4.6, "bonds": "O at 1.84, O at 1.86, O at 1.89, O at 1.92 Å"}], "unpaired_electrons_tried_in_either_method": [1], "starts": {"HSE06": 3, "r²SCAN": 11}, "largest_force_ev_per_angstrom": 0.022, "relaxed_positions_of_atoms_that_moved_over_0.15_angstrom": {"Ga1": [6.0, 8.43, 4.74], "Ga4": [3.12, 8.3, 5.66], "Ga12": [7.17, 0.6, 4.34], "Ga18": [3.62, 5.52, 10.21], "Ga20": [6.26, 4.5, 1.14], "Ga22": [8.94, 9.77, 6.55], "Ga37": [4.97, 5.11, 5.7], "Ga41": [0.77, 9.45, 5.63], "Ga42": [3.94, 8.7, 10.07], "O43": [0.2, 0.05, 6.86], "O48": [6.29, 5.94, 6.72], "O59": [4.81, 8.86, 6.04], "O66": [3.66, 6.42, 5.33], "O72": [8.7, 0.34, 2.5], "O76": [0.18, 9.96, 3.69], "O81": [5.37, 4.95, 9.97], "O82": [4.78, 3.75, 6.98], "O88": [1.76, 8.46, 6.93], "O89": [2.97, 4.01, 9.09], "O103": [1.44, 7.81, 4.36], "I105": [3.76, 6.84, 8.12]}}, {"charge": "−1", "unpaired_electrons": 0, "carriers": "on or beside the defect", "formation_energy_in_r2scan_ev": 10.72, "correction_included_in_hse06_ev": -0.2, "bonds_of_the_added_I": "Ga at 2.54, Ga at 2.78, Ga at 2.80, Ga at 2.95, Ga at 3.05 Å", "shortest_new_or_shortened_unbridged_contacts_between_the_films_cations": ["Ga14–Ga18 at 2.35 Å"], "unpaired_electrons_tried_in_either_method": [0, 2], "starts": {"HSE06": 1, "r²SCAN": 18}, "largest_force_ev_per_angstrom": 0.02, "relaxed_positions_of_atoms_that_moved_over_0.15_angstrom": {"Ga1": [6.26, 8.33, 4.61], "Ga2": [0.68, 3.63, 5.12], "Ga3": [1.75, 9.21, 2.87], "Ga4": [3.28, 8.33, 5.7], "Ga6": [1.06, 10.1, -0.11], "Ga10": [7.88, 6.63, 6.61], "Ga14": [1.76, 4.09, 10.02], "Ga15": [7.94, 7.12, -0.21], "Ga16": [7.57, 4.13, 4.42], "Ga18": [3.54, 5.58, 10.39], "Ga19": [9.71, 4.14, 2.14], "Ga20": [6.28, 4.48, 1.11], "Ga23": [1.1, 1.7, 7.67], "Ga24": [1.09, 8.24, 8.52], "Ga25": [3.84, 2.49, 8.24], "Ga28": [0.22, 6.61, 1.43], "Ga30": [9.98, 5.59, 8.9], "Ga32": [2.59, 4.27, 2.24], "Ga34": [2.05, 6.01, 4.31], "Ga35": [7.73, 6.49, 2.79], "Ga37": [4.8, 5.09, 5.71], "Ga38": [6.17, 5.38, 8.45], "Ga41": [0.82, 9.4, 5.58], "O43": [0.35, 0.08, 6.84], "O44": [8.58, 8.13, 3.3], "O46": [7.18, 6.98, 8.64], "O47": [5.69, 4.22, 4.39], "O48": [6.24, 5.79, 6.62], "O50": [0.81, 4.87, 1.68], "O51": [9.78, 3.07, 3.71], "O52": [5.91, 6.99, 3.42], "O57": [2.16, 2.87, 1.04], "O59": [4.99, 8.78, 5.91], "O61": [7.7, 4.47, 2.58], "O63": [6.95, 6.29, 1.08], "O65": [10.23, 9.13, 8.98], "O66": [3.63, 6.48, 5.18], "O69": [0.48, 8.41, 1.62], "O72": [8.72, 0.43, 2.54], "O76": [0.23, 10.06, 3.71], "O77": [9.49, 6.14, -0.12], "O78": [2.87, 1.29, 7.1], "O79": [0.96, 1.31, 9.5], "O82": [4.72, 3.68, 6.97], "O83": [0.94, 6.59, 9.25], "O86": [7.39, 8.38, 6.07], "O88": [1.86, 8.44, 6.85], "O89": [2.29, 3.39, 8.43], "O91": [2.57, 9.96, 4.89], "O93": [-0.91, 6.11, 2.87], "O101": [10.53, 3.89, 9.4], "O104": [2.82, 6.14, 2.55], "I105": [3.73, 6.66, 8.09]}}]}